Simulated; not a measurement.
{"material": "Ti(0001) on LiF(001) (rock salt structure)", "family": "metal films on oxides and halides", "design": {"metal": "Ti(0001)", "substrate": "LiF(001)"}, "interface": "Ti(0001) on LiF(001) (rock salt structure)", "metal_structure": "hcp", "model": "A clean film on a clean face, at 0 K. It is strained to a common cell with at least six of its atoms to a layer, and never to a smaller one or a multiple of that, even where the two lattices match, so it usually meets the face at many different sites. The work of adhesion is the work to part them, or twice the metal's surface energy if that is less. The contact angle follows from it by the Young–Dupré equation.", "method": "r²SCAN+rVV10 with PAW at 450 eV, in the DFT code. The learned potential PET-MAD searched for the face's reconstruction and the film's placing, and DFT relaxed the lowest that it found, with the ceramic's lower half held and the film's outer layers rigid. There is no dipole correction. Each material's crystal and surface energy, and an insulator's band edges, were calculated once beforehand, and aren't among this design's timed runs.", "check_against_measurements": {"summary": "The work of adhesion was compared with published wetting, mostly read at second hand (Harding 1970, Ogino 1973, Li 1992, Gladkikh 2015, and others). Nearly all is of liquid drops, whose works were divided by 0.78, the median ratio of the liquids' measured tensions to the calculated surface energies. On 46 pairs, changes were 0.73 J/m² off, against 0.84 for predicting none, but changes of substrate alone were no better than predicting none, and Fe, Co and Ni on silica came out about 1 J/m² too low. So the least change is supported only for a change of metal. A single contact angle, fitted to all pairs, does better, at 0.60. Pairs that reacted in the laboratory were left out, though some are allowed here, such as Ti on MgO. The angle was not scored, and the height and the barrier are unchecked. Three pairs that were found later, on Y₂O₃ and BaTiO₃, were missed by 0.4 to 0.6 J/m², and leave those figures nearly as they are. Only 16 of the listed crystals were compared, so the rest are unchecked, as are films of Sb, Bi and compounds.", "properties": {"work of adhesion": {"bar": "missed, with an error in a change of 0.73 J/m² where at most 0.45 was allowed, and 73% of signs right where 80% were needed", "least_change_taken_as_resolved": "0.8 J/m²"}}, "failed": {"a work of adhesion's change between two substrates": "an error in a change of 0.68 J/m², against a bar of 0.45 and 0.60 for predicting no change"}}, "work_of_adhesion_J_per_m2": 0.47, "work_to_part_J_per_m2": 0.47, "work_to_part_before_sides_relax_J_per_m2": 1.12, "work_to_part_by_PET_MAD_J_per_m2": 0.58, "given_back_as_sides_relax_J_per_m2": {"film": 0.24, "ceramic": 0.41}, "contact_angle_degrees": 143, "metal_surface_energy_J_per_m2": 2.4, "ceramic_surface_energy_mean_of_both_faces_J_per_m2": 0.54, "first_layer_above_highest_ceramic_atom_angstrom": 2.44, "first_layer_to_nearest_ceramic_atom": {"Ti–F": {"least_angstrom": 2.11, "mean_angstrom": 2.99, "film_atoms": 12, "film_atoms_near_the_least": 5, "near_means_within_angstrom": 0.35}, "Ti–Li": {"least_angstrom": 2.96, "mean_angstrom": 3.15, "film_atoms": 12, "film_atoms_near_the_least": 11, "near_means_within_angstrom": 0.35}}, "in_the_top_angstrom_of_a_cell_of_the_bare_face": "1 F and 1 Li", "area_angstrom2": 86.8, "film_principal_strains": [0.0156, -0.0405], "angle_as_laid_between_film_shortest_in_plane_bond_and_face_shortest_repeat_degrees": 14.0, "k_mesh": [3, 3, 1], "electron_barrier_with_HSE06_edges_eV": 4.57, "ceramic_HSE06_gap_on_its_mesh_eV": 11.8, "barrier_range_over_the_middle_atoms_eV": 0.53, "barrier_definition": "The bulk's HSE06 conduction edge, lined up on the electrostatic potential at the slab's middle atoms, less the slab's r²SCAN+rVV10 Fermi level. The range is the span of those atoms' line-ups. That span is between single sites of a thin, relaxed slab, and isn't the mean's error. In 173 test designs the innermost atoms alone moved the mean by at most about 0.25 eV.", "bulk_HSE06_and_r2SCAN_edges_seconds_on_16_CPUs": 9, "structure_relaxed_by_PET_MAD": {"cell_angstrom": [[2.81, 8.428, 0.0], [-8.428, 5.619, 0.0], [0.0, 0.0, 28.981]], "elements": ["F", "F", "F", "F", "F", "F", "F", "F", "F", "F", "F", "Li", "Li", "Li", "Li", "Li", "Li", "Li", "Li", "Li", "Li", "Li", "F", "F", "F", "F", "F", "F", "F", "F", "F", "F", "F", "Li", "Li", "Li", "Li", "Li", "Li", "Li", "Li", "Li", "Li", "Li", "F", "F", "F", "F", "F", "F", "F", "F", "F", "F", "F", "Li", "Li", "Li", "Li", "Li", "Li", "Li", "Li", "Li", "Li", "Li", "F", "F", "F", "F", "F", "F", "F", "F", "F", "F", "F", "Li", "Li", "Li", "Li", "Li", "Li", "Li", "Li", "Li", "Li", "Li", "F", "F", "F", "F", "F", "F", "F", "F", "F", "F", "F", "Li", "Li", "Li", "Li", "Li", "Li", "Li", "Li", "Li", "Li", "Li", "Ti", "Ti", "Ti", "Ti", "Ti", "Ti", "Ti", "Ti", "Ti", "Ti", "Ti", "Ti", "Ti", "Ti", "Ti", "Ti", "Ti", "Ti", "Ti", "Ti", "Ti", "Ti", "Ti", "Ti", "Ti", "Ti", "Ti", "Ti", "Ti", "Ti", "Ti", "Ti", "Ti", "Ti", "Ti", "Ti", "Ti", "Ti", "Ti", "Ti", "Ti", "Ti", "Ti", "Ti", "Ti", "Ti", "Ti", "Ti"], "positions_angstrom": [[-4.215, 7.026, 5.5], [-4.215, 9.835, 5.5], [-4.215, 12.645, 5.5], [-1.405, 4.216, 5.5], [-1.405, 7.026, 5.5], [-1.405, 9.835, 5.5], [-4.215, 4.216, 5.5], [-7.024, 7.026, 5.5], [1.404, 4.216, 5.5], [1.404, 7.026, 5.5], [-1.405, 1.407, 5.5], [-5.619, 5.622, 5.559], [-5.619, 8.431, 5.559], [-5.619, 11.241, 5.559], [-2.809, 2.812, 5.559], [-2.809, 5.622, 5.559], [-2.809, 8.431, 5.559], [-2.809, 11.241, 5.559], [0.0, 0.003, 5.559], [0.0, 2.812, 5.559], [0.0, 5.622, 5.559], [0.0, 8.431, 5.559], [-5.619, 5.621, 7.512], [-5.619, 8.43, 7.512], [-5.619, 11.24, 7.512], [-2.809, 2.812, 7.512], [-2.809, 5.621, 7.512], [-2.809, 8.43, 7.512], [-2.809, 11.24, 7.512], [0.0, 0.002, 7.512], [0.0, 2.812, 7.512], [0.0, 5.621, 7.512], [0.0, 8.43, 7.512], [-4.214, 7.026, 7.5], [-4.214, 9.835, 7.5], [-4.214, 12.645, 7.5], [-1.404, 4.216, 7.5], [-1.404, 7.026, 7.5], [-1.404, 9.835, 7.5], [-4.214, 4.216, 7.5], [-7.023, 7.026, 7.5], [1.405, 4.216, 7.5], [1.405, 7.026, 7.5], [-1.404, 1.407, 7.5], [-4.214, 7.024, 9.497], [-4.214, 9.833, 9.497], [-4.214, 12.643, 9.497], [-1.405, 4.214, 9.497], [-1.405, 7.024, 9.497], [-1.405, 9.833, 9.497], [-4.214, 4.214, 9.497], [-7.024, 7.024, 9.497], [1.405, 4.214, 9.497], [1.405, 7.024, 9.497], [-1.405, 1.405, 9.497], [-5.619, 5.619, 9.497], [-5.619, 8.428, 9.497], [-5.619, 11.238, 9.497], [-2.81, 2.81, 9.497], [-2.81, 5.619, 9.497], [-2.81, 8.428, 9.497], [-2.81, 11.238, 9.497], [0.0, 0.0, 9.497], [-0.0, 2.81, 9.497], [-0.0, 5.619, 9.497], [0.0, 8.428, 9.497], [-5.695, 5.65, 11.607], [-5.62, 8.442, 11.52], [-5.622, 11.334, 11.615], [-2.791, 2.743, 11.545], [-2.799, 5.62, 11.529], [-2.755, 8.419, 11.543], [-2.839, 11.262, 11.545], [2.801, 8.438, 11.656], [0.018, 2.735, 11.581], [-0.019, 5.654, 11.584], [0.054, 8.376, 11.687], [-4.192, 7.03, 11.463], [-4.206, 9.866, 11.441], [-4.201, 12.657, 11.384], [-1.433, 4.185, 11.469], [-1.416, 6.998, 11.365], [-1.384, 9.817, 11.47], [-4.228, 4.208, 11.462], [-6.999, 7.051, 11.362], [1.392, 4.227, 11.464], [1.376, 7.003, 11.394], [-1.408, 1.41, 11.39], [-4.147, 7.064, 13.422], [-4.203, 9.904, 13.462], [-4.271, 12.953, 14.01], [-1.46, 4.132, 13.421], [-1.456, 6.787, 13.995], [-1.367, 9.779, 13.468], [-4.271, 4.185, 13.414], [-6.734, 7.308, 14.102], [-7.04, 9.858, 13.4], [1.337, 7.017, 13.941], [-1.081, 1.417, 14.001], [-5.487, 5.678, 13.598], [-5.502, 8.529, 13.411], [-5.702, 11.147, 13.601], [-2.893, 2.838, 13.551], [-2.881, 5.531, 13.489], [-2.85, 8.492, 13.484], [-2.732, 11.147, 13.497], [2.693, 8.351, 13.51], [0.041, 2.925, 13.555], [-0.078, 5.455, 13.567], [-0.117, 8.381, 13.708], [-9.103, 22.47, 16.639], [-7.108, 20.615, 16.078], [-5.31, 18.402, 16.659], [-12.182, 21.545, 16.142], [-9.993, 19.734, 16.723], [-8.033, 17.775, 16.659], [-6.456, 15.432, 16.089], [-12.813, 18.804, 16.071], [-10.861, 16.965, 16.702], [-9.061, 14.846, 16.706], [-4.348, 21.038, 16.084], [-10.975, 24.603, 16.696], [-10.874, 22.806, 18.65], [-8.806, 20.87, 18.794], [-7.005, 18.818, 18.811], [-5.184, 16.608, 18.659], [-11.76, 20.115, 18.676], [-9.774, 17.999, 18.858], [-7.884, 15.991, 18.777], [-6.093, 13.84, 18.563], [-12.613, 17.382, 18.76], [-8.025, 23.656, 18.819], [-6.027, 21.517, 18.691], [-4.173, 19.491, 18.82], [-9.054, 22.555, 21.168], [-7.18, 20.448, 21.168], [-5.308, 18.341, 21.168], [-11.863, 21.853, 21.168], [-9.99, 19.746, 21.168], [-8.117, 17.639, 21.168], [-6.244, 15.532, 21.168], [-12.8, 19.043, 21.168], [-10.926, 16.936, 21.168], [-9.054, 14.829, 21.168], [-4.371, 21.15, 21.168], [-10.926, 24.662, 21.168], [-10.614, 23.024, 23.481], [-8.741, 20.916, 23.481], [-6.868, 18.809, 23.481], [-4.995, 16.702, 23.481], [-11.551, 20.214, 23.481], [-9.678, 18.107, 23.481], [-7.805, 16.0, 23.481], [-5.932, 13.893, 23.481], [-12.487, 17.404, 23.481], [-7.805, 23.726, 23.481], [-5.932, 21.619, 23.481], [-4.059, 19.512, 23.481]]}, "structure_relaxed_by_DFT": {"cell_angstrom": [[2.81, 8.428, 0.0], [-8.428, 5.619, 0.0], [0.0, 0.0, 28.981]], "elements": ["F", "F", "F", "F", "F", "F", "F", "F", "F", "F", "F", "Li", "Li", "Li", "Li", "Li", "Li", "Li", "Li", "Li", "Li", "Li", "F", "F", "F", "F", "F", "F", "F", "F", "F", "F", "F", "Li", "Li", "Li", "Li", "Li", "Li", "Li", "Li", "Li", "Li", "Li", "F", "F", "F", "F", "F", "F", "F", "F", "F", "F", "F", "Li", "Li", "Li", "Li", "Li", "Li", "Li", "Li", "Li", "Li", "Li", "F", "F", "F", "F", "F", "F", "F", "F", "F", "F", "F", "Li", "Li", "Li", "Li", "Li", "Li", "Li", "Li", "Li", "Li", "Li", "F", "F", "F", "F", "F", "F", "F", "F", "F", "F", "F", "Li", "Li", "Li", "Li", "Li", "Li", "Li", "Li", "Li", "Li", "Li", "Ti", "Ti", "Ti", "Ti", "Ti", "Ti", "Ti", "Ti", "Ti", "Ti", "Ti", "Ti", "Ti", "Ti", "Ti", "Ti", "Ti", "Ti", "Ti", "Ti", "Ti", "Ti", "Ti", "Ti", "Ti", "Ti", "Ti", "Ti", "Ti", "Ti", "Ti", "Ti", "Ti", "Ti", "Ti", "Ti", "Ti", "Ti", "Ti", "Ti", "Ti", "Ti", "Ti", "Ti", "Ti", "Ti", "Ti", "Ti"], "positions_angstrom": [[-4.215, 7.026, 5.5], [-4.215, 9.835, 5.5], [-4.215, 12.645, 5.5], [-1.405, 4.216, 5.5], [-1.405, 7.026, 5.5], [-1.405, 9.835, 5.5], [-4.215, 4.216, 5.5], [-7.024, 7.026, 5.5], [1.404, 4.216, 5.5], [1.404, 7.026, 5.5], [-1.405, 1.407, 5.5], [-5.619, 5.622, 5.559], [-5.619, 8.431, 5.559], [-5.619, 11.241, 5.559], [-2.809, 2.812, 5.559], [-2.809, 5.622, 5.559], [-2.809, 8.431, 5.559], [-2.809, 11.241, 5.559], [0.0, 0.003, 5.559], [0.0, 2.812, 5.559], [0.0, 5.622, 5.559], [0.0, 8.431, 5.559], [-5.619, 5.621, 7.512], [-5.619, 8.43, 7.512], [-5.619, 11.24, 7.512], [-2.809, 2.812, 7.512], [-2.809, 5.621, 7.512], [-2.809, 8.43, 7.512], [-2.809, 11.24, 7.512], [0.0, 0.002, 7.512], [0.0, 2.812, 7.512], [0.0, 5.621, 7.512], [0.0, 8.43, 7.512], [-4.214, 7.026, 7.5], [-4.214, 9.835, 7.5], [-4.214, 12.645, 7.5], [-1.404, 4.216, 7.5], [-1.404, 7.026, 7.5], [-1.404, 9.835, 7.5], [-4.214, 4.216, 7.5], [-7.023, 7.026, 7.5], [1.405, 4.216, 7.5], [1.405, 7.026, 7.5], [-1.404, 1.407, 7.5], [-4.214, 7.024, 9.497], [-4.214, 9.833, 9.497], [-4.214, 12.643, 9.497], [-1.405, 4.214, 9.497], [-1.405, 7.024, 9.497], [-1.405, 9.833, 9.497], [-4.214, 4.214, 9.497], [-7.024, 7.024, 9.497], [1.405, 4.214, 9.497], [1.405, 7.024, 9.497], [-1.405, 1.405, 9.497], [-5.619, 5.619, 9.497], [-5.619, 8.428, 9.497], [-5.619, 11.238, 9.497], [-2.81, 2.81, 9.497], [-2.81, 5.619, 9.497], [-2.81, 8.428, 9.497], [-2.81, 11.238, 9.497], [0.0, 0.0, 9.497], [0.0, 2.81, 9.497], [0.0, 5.619, 9.497], [0.0, 8.428, 9.497], [-5.69, 5.641, 11.525], [-5.626, 8.43, 11.458], [-5.619, 11.33, 11.524], [-2.782, 2.758, 11.462], [-2.792, 5.624, 11.458], [-2.754, 8.407, 11.467], [-2.829, 11.268, 11.466], [2.804, 8.446, 11.634], [0.016, 2.744, 11.518], [-0.004, 5.657, 11.511], [0.057, 8.381, 11.578], [-4.194, 7.026, 11.467], [-4.192, 9.859, 11.463], [-4.196, 12.65, 11.447], [-1.422, 4.193, 11.48], [-1.406, 7.008, 11.42], [-1.384, 9.822, 11.482], [-4.214, 4.197, 11.468], [-6.998, 7.052, 11.425], [1.412, 4.226, 11.478], [1.39, 7.006, 11.463], [-1.413, 1.414, 11.449], [-4.161, 7.055, 13.34], [-4.181, 9.892, 13.34], [-4.284, 12.884, 13.931], [-1.438, 4.166, 13.351], [-1.443, 6.826, 13.933], [-1.358, 9.775, 13.367], [-4.251, 4.185, 13.342], [-6.824, 7.239, 13.998], [-7.008, 9.857, 13.342], [1.34, 7.015, 13.896], [-1.242, 1.41, 13.931], [-5.464, 5.661, 13.61], [-5.496, 8.526, 13.436], [-5.626, 11.143, 13.648], [-2.866, 2.83, 13.587], [-2.883, 5.524, 13.483], [-2.833, 8.47, 13.505], [-2.712, 11.147, 13.533], [2.716, 8.409, 13.549], [0.023, 2.943, 13.597], [-0.012, 5.484, 13.549], [-0.08, 8.442, 13.756], [-9.143, 22.402, 16.622], [-7.158, 20.558, 16.039], [-5.378, 18.282, 16.668], [-12.244, 21.517, 16.083], [-10.086, 19.755, 16.751], [-8.183, 17.774, 16.65], [-6.579, 15.46, 16.125], [-12.835, 18.743, 16.044], [-10.967, 16.98, 16.703], [-9.198, 14.802, 16.748], [-4.374, 20.946, 16.153], [-10.964, 24.543, 16.73], [-10.912, 22.744, 18.651], [-8.791, 20.899, 18.795], [-7.065, 18.836, 18.779], [-5.204, 16.575, 18.716], [-11.862, 20.132, 18.688], [-9.812, 18.005, 18.863], [-7.901, 16.019, 18.765], [-6.181, 13.823, 18.584], [-12.652, 17.48, 18.768], [-8.144, 23.708, 18.806], [-6.093, 21.469, 18.683], [-4.216, 19.495, 18.799], [-9.048, 22.565, 21.154], [-7.175, 20.458, 21.154], [-5.302, 18.351, 21.154], [-11.857, 21.863, 21.154], [-9.984, 19.756, 21.154], [-8.111, 17.649, 21.154], [-6.238, 15.542, 21.154], [-12.794, 19.053, 21.154], [-10.921, 16.946, 21.154], [-9.048, 14.839, 21.154], [-4.365, 21.161, 21.154], [-10.921, 24.672, 21.154], [-10.609, 23.034, 23.468], [-8.736, 20.926, 23.468], [-6.863, 18.819, 23.468], [-4.99, 16.712, 23.468], [-11.545, 20.224, 23.468], [-9.672, 18.117, 23.468], [-7.799, 16.01, 23.468], [-5.926, 13.903, 23.468], [-12.482, 17.415, 23.468], [-7.799, 23.736, 23.468], [-5.926, 21.629, 23.468], [-4.053, 19.522, 23.468]]}, "notes_on_the_results": {"warnings": ["The ceramic's top, from which the height is taken, is at its highest F, and 0.51 Å above the bare face's. Of the atoms in its outer 1 Å, 5 of 11 F have risen by 0.41 to 0.51 Å, 8 of 11 Li have risen by 0.11 to 0.33 Å and 6 of 11 F have sunk by 0.12 to 0.15 Å. The rest have kept their heights within 0.1 Å."]}, "run_times": ["search of a film's placings with PET-MAD (158 atoms): 156 s on 16 vCPUs (AMD EPYC).", "r²SCAN+rVV10 relaxation of a slab, 5 runs (48 to 158 atoms): 36 to 467 s each on 16 vCPUs (AMD EPYC).", "r²SCAN+rVV10 levels of a slab (158 atoms): 87 s on 16 vCPUs (AMD EPYC)."]}